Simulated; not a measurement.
{"formula": "AgAlO2", "space_group": "R-3m", "property": "point defect", "of": {"defect": "Cl on O's site"}, "method": {"name": "HSE06 supercell at one k-point, with the atoms held where r²SCAN left them after a search in PBEsol, and corrected for its size", "program": "VASP 6.6.1, with our DFT code for the band gap and the permittivities, and pydefect 0.10.1 for the correction", "known_error": "Twenty donors' levels were 0.13 eV from measured ones on average, but the eight deeper than 0.1 eV were 0.3 off and the worst 1.2."}, "notes": ["Charges from +1 to −1 were calculated, in a supercell of 72 atoms whose images lie 9.5 Å apart. There, at one mean-value k-point, away from Γ, VASP relaxed eight defect structures with PBEsol, and then, with r²SCAN, the best at each charge that the defect held. A relaxation stops, often at its first step in the second functional, once it is predicted to gain under 4 meV more in the first or 8 meV in the second, and that gain is counted. One that runs out of steps may have up to 50 meV left. The size correction (after Kumagai and Oba) uses a static permittivity of 8.1 to 11.0 by axis.", "A DX centre isn't ruled out, since the search has missed that deep state of charge −1 in other such donors. Only the nearest neighbours are listed, so longer bonds may be left out.", "The remaining notes are on the crystal's structure and ground state.", "r²SCAN puts Cu's and Ag's filled d levels too high, so such a compound's gap is typically 0.8 to 1.5 eV too narrow, and can close."], "caution": "Some of these results are doubtful; see the notes after them.", "values": {"host_band_gap_eV": 2.8, "stable_charges": [1, 0], "transition_levels": [{"charges": "+1/0", "above_valence_band_eV": 2.73, "below_conduction_band_eV": 0.07, "kind": "shallow donor"}]}, "structure": {"cell": {"a": 2.88, "c": 18.39}, "sites": [["Ag", "3a", 0, 0, 0], ["Al", "3b", 0, 0, 0.5], ["O", "6c", 0, 0, 0.1148]], "relaxed_in": "r²SCAN", "starting_structure": "a calculated one from the Materials Cloud three-dimensional crystals database, as copied in the data set Massive Atomic Diversity"}, "ground_state": {"method": "r²SCAN", "program": "our DFT code", "energy_above_hull_meV_per_atom": 0, "magnetic_order": "none"}, "notes_on_the_results": {"notes": ["VASP then ran HSE06 on two of the defect's structures and on the perfect cell, with the atoms held. Those are the states that were stable in r²SCAN or might become so, and the hybrid hasn't tested any other charge. The valence-band top is the perfect cell's highest level, moved by r²SCAN's step from its k-point to the true top, and the gap of 2.8 eV is HSE06's by our DFT code.", "As the Fermi level rises through the gap, the defect's charge goes from +1 to 0. (+1/0) is shallow: no deeper state of its electron was found, and a hydrogen-like model with a calculated band mass of 0.52 free-electron masses binds it by roughly 0.072 eV. No negative state was found to be stable in the gap.", "Counting from the valence-band top, the study from r²SCAN's energies, in the same gap, has (+1/0) shallow, about 0.072 eV from the conduction-band bottom by a hydrogen-like model.", "At a charge of +1, it has 1 Ag at 2.19 Å and 3 Al at 2.31 Å, where O had 3 Al at 1.92 Å and 1 Ag at 2.11 Å, and lies 0.3 Å off the site.", "In HSE06 some of the charge is in a band at a charge of 0, so that state is left out.", "These further numbers aren't settled. A state at a charge of 0 isn't counted, since some of the charge is in a band. If it is counted, then by HSE06's own states, at +1 and 0, (+1/0) lies 0.03 eV inside the conduction band. The energy of so spread an electron depends on the cell. At its one k-point, the perfect crystal's lowest empty level lies 0.35 eV above the conduction-band bottom, and the electron gains up to 0.17 eV by exchange with itself.", "A shallow level's depth isn't the hybrid's own, since the model takes its mass and permittivity from the study in r²SCAN. HSE06 often makes so wide a gap too narrow, by a few tenths of an eV or, in the widest, by over 2 eV, so levels may lie further from one edge or both than is given, and one just inside the true gap may be missed."]}, "run_times": {"this_property": ["Our DFT code, r²SCAN single point (4 atoms, 256 k-points): 3 s on 4 vCPUs (AMD EPYC).", "Our DFT code, HSE06 single point with band energies (4 atoms, 256 k-points, bands at 2 k-points): 15 s on 16 vCPUs (AMD EPYC).", "Our DFT code, r²SCAN single point with band energies (4 atoms, 400 k-points, bands at 4 k-points): 5 s on 4 vCPUs (AMD EPYC).", "Our DFT code, r²SCAN DFPT Γ-point phonons, permittivity and Born charges with their ground state (4 atoms, 256 k-points, 256-point k-mesh for the density and further k-points of its own for the field's response): 12 s on 4 vCPUs (AMD EPYC).", "pydefect, finite-size charge corrections, 8 runs: 2 to 3 s each on 4 vCPUs, summing to 17 s.", "Its runs, timed or not, include those on the perfect crystal, and the semilocal search for the defect's structures."]}}